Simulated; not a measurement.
{"formula": "Mn3Ir", "space_group": "P4/mmm", "property": "plasma frequency and Fermi velocity", "method": {"name": "r²SCAN", "program": "The DFT code and BoltzTraP2 26.3.1", "known_error": "In our tests on 28 metals, its plasma frequencies missed the measured ones by 13% in the median and were mostly too high, most of all in the magnets Fe and FeSn, at 1.7 and 2.6 times the measured."}, "notes": ["BoltzTraP2 interpolated the bands from 324 irreducible k-points. The sums over the Fermi surface are at 300 K, without spin–orbit coupling. The plasma frequency is Drude's, unscreened. All electrons are taken to have one mean free path λ, which isn't calculated. Correlations that make electrons heavier are left out.", "These are the figures of the magnetic order that is given, and can change much with that order.", "The remaining notes are on the crystal's structure and ground state.", "r²SCAN can give a metal moments that are too large, or that the real one lacks, and can choose the wrong order.", "r²SCAN's large moments on Mn made several metals' volumes over 5% too large in our tests."], "caution": "The crystal's structure or ground state is in some doubt; see the notes after the results.", "structure": {"cell": {"a": 3.131, "c": 5.803}, "sites": [["Mn", "1a", 0, 0, 0], ["Mn", "2h", 0.5, 0.5, 0.2483], ["Ir", "1b", 0, 0, 0.5]], "relaxed_in": "r²SCAN", "starting_structure": "a calculated one from the Alexandria database"}, "values": {"plasma_frequency_eV": 3.52, "rms_fermi_velocity_1e5_m_per_s": 3.83, "resistivity_times_mean_free_path_1e-16_ohm_m2": 16.1, "lowest_plasma_frequency_eV": 3.17, "highest_plasma_frequency_eV": 3.69, "resistivity_times_mean_free_path_along_best_axis_1e-16_ohm_m2": 15.1, "resistivity_times_mean_free_path_along_worst_axis_1e-16_ohm_m2": 18.6, "spin_polarisation_of_current_percent": -18}, "ground_state": {"method": "r²SCAN", "program": "dft", "energy_above_hull_meV_per_atom": 94, "magnetic_order": "ferrimagnetic", "kind_of_order_is_decided_in_this_method": false}, "notes_on_the_results": {"notes": ["The plasma frequency is 3.69 eV in the ab plane and 3.17 along c, with a root mean square of 3.52.", "The resistivity times λ is 15.1 × 10⁻¹⁶ Ω m² in the ab plane and 18.6 along c, with a harmonic mean of 16.1.", "The mean plasma frequency is 2.25 eV for the majority spin and 2.71 eV for the minority spin, which add in squares. In these sums the two spins have 0.24 and 0.22 states per eV and atom, with root-mean-square velocities of 3.41 and 4.23 × 10⁵ m/s. With one relaxation time, the current's spin polarisation is 18%, in favour of the minority spin.", "The remaining notes are on the crystal's structure and ground state.", "The crystal's relaxation moved far from the starting structure.", "The crystal's relaxation began in space group Pmmm with 4 atoms in the primitive cell, and ended within 0.03 Å of the higher symmetry of space group P4/mmm.", "The crystal lies 94 meV per atom above another structure of this formula, one built by analogy with a form of Re₃Ir, in space group Pm-3m.", "The magnetic order is undecided, since the lowest states are too close to rank with confidence."]}, "run_times": {"this_property": ["r²SCAN single point with band energies (4 atoms, 3,600 k-points, bands at 126 k-points, spin-polarised): 26 s on 4 vCPUs (AMD EPYC).", "r²SCAN single point with band energies, 2 runs (4 atoms, 3,600 k-points, spin-polarised): 8 s (bands at 320 k-points) and 11 s (bands at 324 k-points) on 16 vCPUs (AMD EPYC).", "BoltzTraP2, band interpolation and Boltzmann transport, 2 runs (4 atoms): 8 s (6 bands, 126 irreducible k-points) and 9 s (9 bands, 324 irreducible k-points) on 4 vCPUs (AMD EPYC).", "Together these used 7.9 vCPU-minutes."]}}